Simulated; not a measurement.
{"material": "amorphous Sr₀.₈Ca₀.₂O₁ on 4H-SiC", "family": "amorphous insulators on GaN and silicon carbide", "design": {"channel": "4H-SiC", "host": "Sr", "guest": "Ca", "share": 0.2, "nitrogen": 0}, "what": "one cell of amorphous Sr₀.₈Ca₀.₂O₁", "formula": "Ca10Sr40O50", "method": "Quenched from the melt with the learned potential PET-MAD, which also gave the vibrations, and relaxed with its cell in r²SCAN (our DFT code). The gap with vibrations is from one snapshot, so its difference from the gap at rest is noisy. A gap is at Γ. It passes over one filled level for every 20 anions, and up to as many empty ones that are spread over fewer than ten atoms. Our DFT code is version 0.2.0, and VASP is version 6.6.1, in our patched build r10. PET-MAD gives forces in two ways, as the gradient of its energy and by a quicker direct prediction, which needn't agree with it. This cell was quenched with the gradient, and the glasses in the method's own check against measurements with the direct forces. The optical permittivity is from r²SCAN in VASP.", "check_against_measurements": {"summary": "Barriers for holes were compared with 18 photoemission values from three groups, mostly of simple oxides on GaN. A change of insulator within one group's values was 0.63 eV off, against 1.03 eV for predicting no change, but among the metal oxides alone it was hardly better than predicting no change. Barriers for electrons failed the same check (1.6 eV off, no better than no change), and oxynitrides, the interface's own dipole and the other properties are unchecked.", "properties": {"barrier for holes": {"bar": "missed, with an error in a change of 0.63 eV, where 0.5 was allowed and predicting no change gives 1.03", "least_change_taken_as_resolved": "0.65 eV"}}, "failed": {"barrier for electrons": "an error in a change of 1.63 eV, against a bar of 0.50 and 1.60 for predicting no change"}}, "known_limit": "Against 12 measured cases on GaN and SiC, ten of this method's conduction edges were within about 0.8 eV, as often high as low. MgO's was about 3 eV too low, and that of an oxide of Al and Ti 1.5 eV too high. So a change in the barrier for electrons between insulators was no better than predicting none.", "caveats": ["By our own rule, a cell is partly crystallised if its cations' strongest Bragg peak is over half a perfect crystal's. Glassy ones have 0.15 to 0.4 of it, and some lie between.", "The hybrid's gaps of these glasses can miss those of real films by about 2 eV either way. Silica's is 9.9 eV against a measured 8.9 (Afanas'ev and Stesmans, 2000), and MgO's barriers on GaN are 2.3 eV for holes and 0.1 for electrons, against a measured 1.2 and 2.8 (Supardan and colleagues, 2019)."], "quench_ps": 13.8, "partly_crystallised": false, "density_g_cm3": 4.135, "optical_permittivity_zz": 3.386, "gap_ev": {"r2scan": 2.805, "hse06": 3.722, "dielectric_dependent_pbe0": 4.825, "dielectric_dependent_pbe0_with_vibrations": 4.734}, "cations": {"Ca": {"anions_around": 4.7, "median_bond_angstrom": 2.318}, "Sr": {"anions_around": 5.1, "median_bond_angstrom": 2.508}}, "largest_force_left_ev_angstrom": 0.469, "structure_from_learned_potential": {"lattice_angstrom": [[12.384, 0.0, 0.0], [0.0, 12.384, 0.0], [0.0, 0.0, 12.384]], "sites_fractional": [["Ca", 0.9413, 0.2845, 0.2504], ["Ca", 0.7051, 0.2624, 0.4673], ["Ca", 0.5544, 0.7764, 0.5566], ["Sr", 0.5722, 0.494, 0.5106], ["Sr", 0.5042, 0.198, 0.9485], ["Sr", 0.9696, 0.0012, 0.0151], ["O", 0.6651, 0.778, 0.413], ["Sr", 0.9568, 0.1926, 0.797], ["O", 0.3057, 0.3349, 0.8171], ["O", 0.1465, 0.9934, 0.1242], ["O", 0.8598, 0.5174, 0.6687], ["O", 0.2069, 0.452, 0.4196], ["O", 0.6258, 0.1229, 0.0993], ["Ca", 0.8253, 0.5041, 0.2851], ["Sr", 0.9828, 0.1189, 0.5177], ["O", 0.2742, 0.8032, 0.021], ["O", 0.7501, 0.6302, 0.1782], ["O", 0.1735, 0.7301, 0.5382], ["Sr", 0.4595, 0.1342, 0.2148], ["O", 0.5071, 0.1404, 0.7649], ["Sr", 0.5667, 0.6657, 0.2523], ["O", 0.8724, 0.0315, 0.643], ["Ca", 0.8842, 0.918, 0.7763], ["O", 0.286, 0.94, 0.7487], ["Sr", 0.0034, 0.8293, 0.5085], ["O", 0.579, 0.9475, 0.6156], ["Sr", 0.0841, 0.6007, 0.3641], ["Sr", 0.7734, 0.0784, 0.2669], ["O", 0.4885, 0.558, 0.0853], ["O", 0.8132, 0.0639, 0.8848], ["O", 0.1362, 0.5383, 0.73], ["Sr", 0.4771, 0.9495, 0.7751], ["O", 0.1132, 0.2127, 0.2775], ["Sr", 0.1924, 0.3912, 0.6049], ["O", 0.755, 0.4504, 0.4422], ["Sr", 0.1678, 0.7493, 0.8718], ["Sr", 0.7507, 0.9436, 0.5172], ["Sr", 0.219, 0.6148, 0.0858], ["O", 0.9147, 0.1408, 0.1443], ["O", 0.262, 0.4192, 0.0821], ["Sr", 0.2699, 0.8975, 0.5393], ["Sr", 0.6707, 0.5018, 0.0443], ["O", 0.9066, 0.343, 0.9066], ["O", 0.0601, 0.604, 0.9719], ["Sr", 0.9347, 0.4697, 0.0441], ["Sr", 0.9058, 0.3743, 0.5592], ["Sr", 0.2343, 0.1574, 0.7357], ["Sr", 0.2483, 0.9855, 0.9531], ["Sr", 0.7855, 0.2204, 0.0273], ["O", 0.8668, 0.2164, 0.3957], ["Sr", 0.6573, 0.936, 0.041], ["O", 0.5864, 0.8324, 0.8893], ["O", 0.8311, 0.8907, 0.1137], ["Sr", 0.5251, 0.9131, 0.3493], ["O", 0.4134, 0.7921, 0.4565], ["O", 0.635, 0.0835, 0.4037], ["O", 0.4677, 0.5185, 0.3458], ["O", 0.5102, 0.8392, 0.1686], ["Sr", 0.1897, 0.191, 0.0836], ["Sr", 0.0365, 0.0279, 0.2739], ["Sr", 0.6974, 0.7073, 0.7895], ["Sr", 0.8151, 0.7907, 0.2834], ["O", 0.1265, 0.0005, 0.454], ["O", 0.2241, 0.6891, 0.2601], ["O", 0.3624, 0.1149, 0.044], ["O", 0.5712, 0.3819, 0.9002], ["Ca", 0.38, 0.3617, 0.4448], ["Sr", 0.2834, 0.8693, 0.2067], ["Sr", 0.9668, 0.6268, 0.7686], ["Sr", 0.759, 0.4182, 0.7943], ["O", 0.7725, 0.2739, 0.6557], ["O", 0.3822, 0.4817, 0.5922], ["O", 0.3531, 0.2839, 0.2803], ["Sr", 0.4825, 0.1127, 0.53], ["O", 0.0093, 0.4613, 0.2387], ["O", 0.9902, 0.8313, 0.8905], ["O", 0.7928, 0.3793, 0.1487], ["O", 0.6093, 0.6326, 0.6422], ["O", 0.9195, 0.6796, 0.3997], ["Sr", 0.3027, 0.6202, 0.6902], ["Ca", 0.2408, 0.1461, 0.3978], ["Ca", 0.4148, 0.4351, 0.1977], ["Sr", 0.4519, 0.7336, 0.9945], ["O", 0.8496, 0.7789, 0.6639], ["O", 0.7971, 0.592, 0.9156], ["O", 0.1136, 0.1277, 0.9006], ["O", 0.3093, 0.2196, 0.5552], ["O", 0.3257, 0.6108, 0.8853], ["O", 0.0603, 0.252, 0.6439], ["Sr", 0.4659, 0.3318, 0.7066], ["Ca", 0.1796, 0.377, 0.2611], ["O", 0.5384, 0.3005, 0.5225], ["Ca", 0.4008, 0.4588, 0.9398], ["Sr", 0.8948, 0.7254, 0.0257], ["Sr", 0.7888, 0.6356, 0.5352], ["Sr", 0.3201, 0.6302, 0.4207], ["Sr", 0.7035, 0.1118, 0.7253], ["Sr", 0.1503, 0.4296, 0.8824], ["O", 0.8865, 0.9478, 0.3791], ["O", 0.3738, 0.0305, 0.3611]]}, "structure_after_r2scan": {"lattice_angstrom": [[12.606, -0.269, 0.196], [-0.269, 12.396, 0.58], [0.196, 0.58, 12.127]], "sites_fractional": [["Ca", 0.9374, 0.284, 0.2373], ["Ca", 0.7119, 0.2923, 0.4931], ["Ca", 0.5213, 0.7235, 0.6218], ["Sr", 0.5662, 0.5056, 0.5101], ["Sr", 0.51, 0.2156, 0.9514], ["Sr", 0.9835, 0.0355, 0.9953], ["O", 0.6249, 0.7177, 0.4345], ["Sr", 0.9592, 0.2353, 0.7842], ["O", 0.3962, 0.3584, 0.8648], ["O", 0.1463, 0.004, 0.1166], ["O", 0.9138, 0.5316, 0.634], ["O", 0.1715, 0.4731, 0.4237], ["O", 0.6317, 0.1304, 0.1052], ["Ca", 0.8196, 0.4942, 0.2776], ["Sr", 0.9422, 0.1141, 0.5013], ["O", 0.2951, 0.816, 0.9941], ["O", 0.7602, 0.6388, 0.1805], ["O", 0.1376, 0.7345, 0.668], ["Sr", 0.4702, 0.1035, 0.2299], ["O", 0.5079, 0.1265, 0.7776], ["Sr", 0.5737, 0.6481, 0.2433], ["O", 0.8045, 0.0481, 0.6347], ["Ca", 0.8376, 0.9374, 0.7794], ["O", 0.2781, 0.9554, 0.7476], ["Sr", 0.9875, 0.8285, 0.5567], ["O", 0.5241, 0.9068, 0.6036], ["Sr", 0.0634, 0.617, 0.3457], ["Sr", 0.7488, 0.1042, 0.2769], ["O", 0.5048, 0.5577, 0.0488], ["O", 0.8166, 0.0911, 0.8895], ["O", 0.1693, 0.4687, 0.7575], ["Sr", 0.4696, 0.9341, 0.7845], ["O", 0.0949, 0.1993, 0.2979], ["Sr", 0.1918, 0.3742, 0.594], ["O", 0.7465, 0.4679, 0.4462], ["Sr", 0.1512, 0.812, 0.8447], ["Sr", 0.7127, 0.9275, 0.5278], ["Sr", 0.221, 0.6266, 0.0691], ["O", 0.9065, 0.1448, 0.1405], ["O", 0.2304, 0.417, 0.1013], ["Sr", 0.2634, 0.8729, 0.5665], ["Sr", 0.6928, 0.5075, 0.0443], ["O", 0.9224, 0.3728, 0.8953], ["O", 0.0672, 0.6486, 0.9679], ["Sr", 0.9573, 0.4848, 0.0337], ["Sr", 0.9299, 0.3908, 0.5242], ["Sr", 0.1634, 0.0968, 0.6773], ["Sr", 0.2609, 0.0231, 0.9435], ["Sr", 0.7838, 0.2486, 0.0141], ["O", 0.8407, 0.2407, 0.3869], ["Sr", 0.7026, 0.971, 0.0322], ["O", 0.6329, 0.8604, 0.8936], ["O", 0.8621, 0.8997, 0.1202], ["Sr", 0.4913, 0.8594, 0.3881], ["O", 0.3746, 0.7252, 0.523], ["O", 0.5941, 0.0372, 0.382], ["O", 0.4558, 0.4929, 0.3138], ["O", 0.4791, 0.8086, 0.1955], ["Sr", 0.2204, 0.189, 0.1371], ["Sr", 0.0026, 0.0118, 0.2531], ["Sr", 0.7007, 0.708, 0.8016], ["Sr", 0.8033, 0.8001, 0.292], ["O", 0.1087, 0.9981, 0.5244], ["O", 0.2176, 0.6905, 0.2475], ["O", 0.3722, 0.1125, 0.0612], ["O", 0.6414, 0.3731, 0.9154], ["Ca", 0.3983, 0.3391, 0.4261], ["Sr", 0.287, 0.8697, 0.1849], ["Sr", 0.0226, 0.5828, 0.771], ["Sr", 0.7779, 0.4472, 0.7718], ["O", 0.7977, 0.3004, 0.6553], ["O", 0.378, 0.4608, 0.5703], ["O", 0.3467, 0.2578, 0.2745], ["Sr", 0.4729, 0.0858, 0.5223], ["O", 0.9997, 0.4645, 0.249], ["O", 0.9809, 0.8898, 0.8699], ["O", 0.8077, 0.3852, 0.1423], ["O", 0.6293, 0.5708, 0.6858], ["O", 0.9295, 0.723, 0.41], ["Sr", 0.299, 0.6053, 0.6875], ["Ca", 0.2245, 0.1222, 0.4092], ["Ca", 0.4047, 0.4231, 0.1557], ["Sr", 0.474, 0.7479, 0.9891], ["O", 0.81, 0.8006, 0.6582], ["O", 0.8187, 0.6032, 0.9131], ["O", 0.1342, 0.165, 0.8732], ["O", 0.2992, 0.2059, 0.5533], ["O", 0.4502, 0.6768, 0.7978], ["O", 0.0428, 0.2455, 0.605], ["Sr", 0.4244, 0.2844, 0.6873], ["Ca", 0.1571, 0.3808, 0.279], ["O", 0.5392, 0.2826, 0.5212], ["Ca", 0.5088, 0.5008, 0.8566], ["Sr", 0.9053, 0.747, 0.0135], ["Sr", 0.7888, 0.6376, 0.5381], ["Sr", 0.3232, 0.5994, 0.3961], ["Sr", 0.6992, 0.1517, 0.7426], ["Sr", 0.2116, 0.3527, 0.9064], ["O", 0.8551, 0.9694, 0.3878], ["O", 0.3462, 0.9944, 0.3854]]}, "run_times": ["r²SCAN and HSE06 on the channel's crystal in our DFT code (8 atoms): 8 s on 16 vCPUs (Intel Xeon).", "melt and quench of the insulator on the channel with PET-MAD, 10 runs (280 atoms): 740 to 1,769 s each on 16 vCPUs (AMD EPYC, Intel Xeon).", "r²SCAN relaxation of the stack in our DFT code, 10 runs (376 atoms): 290 to 1,517 s each on 16 vCPUs (AMD EPYC, Intel Xeon).", "melt, quench and vibrations of the glass with PET-MAD, on its energy's gradient, 6 runs (100 atoms): 2,839 to 3,396 s each on 4 vCPUs (AMD EPYC).", "r²SCAN relaxation of the glass in our DFT code, 6 runs (100 atoms): 199 to 659 s each on 16 vCPUs (AMD EPYC, Intel Xeon).", "levels of the glass in our DFT code, once with HSE06 and twice with dielectric-dependent PBE0, 6 runs (100 atoms): 267 to 652 s each on 16 vCPUs (AMD EPYC, Intel Xeon)."]}